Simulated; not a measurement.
{"formula": "NiRuSi", "space_group": "Pnma", "property": "electric field gradients and quadrupole couplings", "method": {"name": "r²SCAN", "program": "our DFT code", "known_error": "In our tests on 74 crystals, 83 quadrupole couplings of various elements lay typically 10% from the measured ones, and within 25% four times in five, though small ones can be far off."}, "notes": ["The gradients are for atoms at rest. Vzz is the tensor's principal value of largest size. A coupling is the size of eQVzz/h, for the isotope's tabulated quadrupole moment Q (Stone, IAEA, INDC(NDS)-0833, 2021).", "The gradient at Ni is less sure than the known error says. In our repeats of gradients over 0.3 × 10²¹ V/m² that passed our other checks, our DFT code's and VASP's sizes differed by over a quarter at 17 of 48 sites of Ni and 12 of 44 of Ir, against 4% of all others."], "caution": "Some of these results are doubtful; see the notes after them.", "values": {"sites": {"Ni": {"Vzz_1e21_V_per_m2": 2.31, "asymmetry": 0.3, "Vzz_axis": "towards a neighbouring Si", "isotope": "61Ni", "quadrupole_coupling_size_MHz": 9.06, "highest_NQR_line_MHz": 4.6}, "Ru": {"Vzz_1e21_V_per_m2": 3.65, "asymmetry": 0.73, "isotope": "101Ru", "quadrupole_coupling_size_MHz": 40.6, "highest_NQR_line_MHz": 11.2}, "Si": {"Vzz_1e21_V_per_m2": -0.96, "asymmetry": 0.93}}}, "structure": {"cell": {"a": 5.503, "b": 3.707, "c": 6.962}, "sites": [["Ni", "4c", 0.1523, 0.25, 0.0618], ["Ru", "4c", 0.0274, 0.25, 0.6886], ["Si", "4c", 0.2473, 0.25, 0.381]], "relaxed_in": "r²SCAN", "starting_structure": "a guess, made by putting other elements into another crystal's structure, and relaxing or resizing it with learned potentials"}, "ground_state": {"method": "r²SCAN", "program": "our DFT code", "energy_above_hull_meV_per_atom": 0, "magnetic_order": "none"}, "notes_on_the_results": {"notes": ["By Löwdin's projections, Ni's d orbitals hold 8.87 electrons, and dxy + dx²−y² − (dxz + dyz)/2 − dz² is +0.05, with z along the axis of Vzz. These counts move charge from anions to cations, so they compare only between sites with like neighbours, and to about 0.03 electron. A positive imbalance makes Vzz more positive, but uneven p orbitals, which aren't counted, often outweigh it.", "At Ru and Si, a coarser mesh of k-points may change the gradient by up to a quarter, or by 0.04 × 10²¹ V/m² where it is small.", "Where the asymmetry is near 1, Vzz's sign and axis say little."]}, "run_times": {"this_property": ["Our DFT code, r²SCAN single point with electric field gradients (12 atoms, 1,344 k-points): 15 s on 16 vCPUs (AMD EPYC).", "Our DFT code, r²SCAN single point with electric field gradients (12 atoms, 630 k-points): 27 s on 4 vCPUs (AMD EPYC).", "Our DFT code, r²SCAN single point (12 atoms, 630 k-points): 39 s on 4 vCPUs (AMD EPYC).", "Together these used 8.4 vCPU-minutes."]}}